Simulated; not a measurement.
{"formula": "CaAg4Al", "space_group": "Cmmm", "property": "optical response and colour of a metal", "method": {"name": "r²SCAN", "program": "dft", "known_error": "In our tests on 21 metals, its reflectance near 633 nm missed the measured one by 4 percentage points in the median, but by 19 to 28 in copper, TiN and AuAl₂, and in an earlier test by 38 in VN."}, "notes": ["The spectrum is that of independent particles, without local fields or spin–orbit coupling. The free electrons' damping isn't calculated, but taken as 0.1 eV. The transitions between bands are smeared by 0.1 eV, and their lifetimes, which would smooth peaks and dips, are left out.", "A reflectance is a flat surface's at normal incidence, and the colour is that of its mirror reflection in daylight. They and ε are means over polarisations. The film is free-standing and has that mean ε, and the sunlight is AM1.5G. The sphere is far smaller than the wavelength, and a value for a range is a mean over photon energy.", "r²SCAN puts the filled d bands of Ag too high, so any transitions from them begin too low, in a true metal by some tenths of an eV.", "The lowest plasmon is taken as the first energy at which ε₁ rises through zero with an ε₂ under 2, or under 5 if that zero is sharp. The strongest peak of energy loss can lie far higher."], "values": {"unscreened_plasma_energy_of_free_electrons_eV": 6.66, "least_unscreened_plasma_energy_over_polarisations_eV": 5.38, "polarisation_of_plasmon_and_onset": "along c", "lowest_plasmon_eV": 7.7, "interband_onset_eV": null, "reflectance_percent": {"450 nm": 63, "550 nm": 79, "633 nm": 79, "650 nm": 80}, "permittivity_at_633_nm": {"ε1": -15, "ε2": 8.6}, "interband_ε2": {"0.5 eV": 51, "0.75 eV": 27, "1 eV": 20, "1.25 eV": 13, "1.5 eV": 12, "2 eV": 7.5, "3 eV": 3.3, "5 eV": 4.5}, "plasmonic_quality_−ε1/ε2_at_633_nm": 1.7, "colour_CIELAB": {"L*": 91, "a*": -3, "b*": 11, "C*": 12}, "sunlight_absorbed_by_an_opaque_piece_percent": 22, "daylight_through_a_10_nm_film_percent": 45, "width_of_hyperbolic_range_eV": 0.0, "absorption_of_a_small_sphere_in_water_um2_per_um3": {"400 to 700 nm": 41, "700 to 1350 nm": 3.1}, "mean_interband_ε2_from_800_to_2500_nm": 22}, "structure": {"cell": {"a": 5.691, "b": 9.227, "c": 4.582}, "sites": [["Ca", "2a", 0, 0, 0], ["Ag", "4f", 0.25, 0.25, 0.5], ["Ag", "4i", 0, 0.3443, 0], ["Al", "2c", 0.5, 0, 0.5]], "relaxed_in": "r²SCAN", "starting_structure": "a calculated one, made by putting other elements into a structure from the Materials Project or the Crystallography Open Database and relaxing it with the learned potential PET-OMat"}, "ground_state": {"method": "r²SCAN", "program": "dft", "energy_above_hull_meV_per_atom": 0, "magnetic_order": "none"}, "notes_on_the_results": {"notes": ["The free electrons' plasma energy is 6.66 eV (5.4 along a, 6.9 along b and 7.5 along c). The plasmon is given for light polarised along c, where the crystal conducts best. That polarisation's ε₁ first rises through zero at 3.73 eV, but with an ε₂ of 4.2 that is too damped to count as a plasmon. With such a loss a zero counts only if its width is under a fifth of its energy, and this one's width is 1.50 eV. The lowest zero that is sharp, or has little loss, is the plasmon at 7.70 eV. By axis, the lowest plasmons are: 7.60 eV (a zero at 3.64 eV is too damped) along a, none under 8 eV (a zero at 3.73 eV is too damped) along b and 7.70 eV (a zero at 3.73 eV is too damped) along c.", "Up to 8 eV, the mean ε₂ of the transitions between bands has a local peak of 5.3 at 4.0 eV. For light polarised along c, the ε₂ of the transitions between bands is already over 1 at 0.3 eV, the lowest energy that is looked at, so no onset is given. A clear window, in which it stays under 1 just above the plasmon, is looked for only where the plasmon lies under 5 eV.", "At 633 nm, depending on the polarisation, it reflects 75% along a, 84% along b and 79% along c, a contrast of 9 points.", "Between 0.5 and 5 eV, a small sphere of it in water absorbs with its most prominent peak at 3.02 eV, where its cross-section for each volume is 95 μm² per μm³ and ε is −3.1 + 2.9i for the polarisation that absorbs most. The sphere's plasmon needs ε₁ near −3.5 and a small ε₂.", "From 3.82 eV to 4.80 eV, ε₁ is negative for one polarisation and positive for another, and that is the widest of several such stretches. But to count as hyperbolic it has to be larger in size than ε₂ in both, and no such range is 0.05 eV wide. Within that stretch it comes nearest at 4.32 eV, where ε is −0.99 + 5.6i along a, 0.75 + 4.7i along b and −1.2 + 5.3i along c."]}, "run_times": {"this_property": ["r²SCAN single point with independent-particle optics (6 atoms, 504 k-points, 41 empty bands): 25 min on 4 vCPUs (AMD EPYC)."]}}